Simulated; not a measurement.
{"formula": "YbS", "space_group": "Fm-3m", "property": "the elastic constants, and the bulk, shear and Young's moduli", "method": {"name": "small strains, starting from the crystal as relaxed in r²SCAN+D3", "program": "our DFT code", "run_in": "r²SCAN+D3", "as_run": ["Our DFT code strained the relaxed crystal, in r²SCAN+D3."], "in_general": "The cell is strained slightly along each independent direction, its atoms are relaxed, and the elastic constants are read from the stresses, in the ground state's own method and magnetic order. The moduli are Hill's means for a dense polycrystal at 0 K. They say how a perfect crystal gives at first, and nothing of when it yields or breaks. Our DFT code, VASP or ABINIT gives the forces and stresses, and our own scripts fit the constants to them. Outside our DFT code they also relax the atoms, and they correct VASP's stress for its cutoff."}, "notes": ["Our DFT code strained the relaxed crystal, in r²SCAN+D3."], "values": {"bulk_modulus_in_GPa": 71, "shear_modulus_in_GPa": 58, "Young's_modulus_in_GPa": 138}, "structure": {"cell": {"a": 5.518}, "sites": [["Yb", "4a", 0, 0, 0], ["S", "4b", 0.5, 0.5, 0.5]], "relaxed_in": "r²SCAN+D3", "starting_structure": "a measured one from the Crystallography Open Database"}, "notes_on_the_results": {"notes": ["Elastic constants in GPa (atoms relaxed under strains of about 2%): C₁₁ = 193, C₁₂ = 10.2, C₄₄ = 42.8.", "A polycrystal, by Hill's mean: bulk modulus 71.3 GPa, shear modulus 58.4 GPa, Young's modulus 138 GPa, Poisson's ratio 0.18."]}, "run_times": {"this_calculation": ["Our DFT code, r²SCAN+D3 relaxation in a fixed cell for the elastic constants, 2 runs (2 atoms, 21×21×21 k-mesh, 1 step): 29 to 34 s each on 16 vCPUs (Intel Xeon)."]}}